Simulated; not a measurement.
{"formula": "Ni2MnSi", "space_group": "Fm-3m", "property": "relaxed structure and formation energy", "method": {"name": "r²SCAN", "program": "dft", "known_error": "On magnetic metals in our tests, it missed measured formation enthalpies by 0.08 eV per atom and volumes by 2% on average. Its competing phases and elements may have used any of our builds. Put on one zero, their energies agreed within 0.13 meV per atom in nine of ten, but about one magnetic run in fifty ended in another state."}, "notes": ["A learned potential took the relaxation's first steps, and DFT finished it. No distortion of lower symmetry was looked for, except any that an order of spins or orbitals brings, so the crystal may be unstable against one.", "The hull is built from a list of measured and predicted phases of these elements, in the same method. Most of those were relaxed by a learned potential and then loosely by DFT, which in a few left the potential's cell as it was.", "In our tests the cohesive energies of 22 transition metals missed by 0.4 eV per atom on average, and a compound carries its elements' errors in proportion.", "The states at the Fermi level are averaged over about 0.1 eV.", "Our list of phases has no other structure of this formula, so none was compared.", "The relaxed crystal is itself among the listed phases, one from the Materials Project.", "r²SCAN can give a metal moments that are too large, or that the real one lacks, and can choose the wrong order."], "values": {"formation_energy_eV_per_atom": -0.437, "energy_above_hull_meV_per_atom": 74, "cohesive_energy_eV_per_atom": 4.74, "band_gap_eV": 0.0, "states_at_fermi_level_per_eV_per_atom": 0.5, "unenhanced_sommerfeld_coefficient_mJ_per_K2_per_mol_of_atoms": 1.18, "density_g_per_cm3": 7.33, "volume_Å3_per_atom": 11.35, "magnetic_order": "ferromagnetic", "kind_of_order_is_decided_in_this_method": true, "net_moment_μB_per_formula_unit": 4.29, "dimensions_of_bonding": 3, "is_polar": false, "nearest_neighbours_Å": {"Ni–Mn": 2.45, "Ni–Si": 2.45}, "neighbours": {"Ni": "4 Mn at 2.45 Å, 4 Si at 2.45 Å and 6 Ni at 2.83 Å", "Mn": "8 Ni at 2.45 Å and 6 Si at 2.83 Å", "Si": "8 Ni at 2.45 Å and 6 Mn at 2.83 Å"}, "lowest_mixture_of_other_formulas": [{"formula": "Mn6Ni16Si7", "space_group": "Fm-3m", "share_of_atoms": 0.763, "formation_energy_eV_per_atom": -0.518, "structure_is_from": "the Materials Project"}, {"formula": "MnNiSi", "space_group": "Pnma", "share_of_atoms": 0.158, "formation_energy_eV_per_atom": -0.529, "structure_is_from": "the Materials Project"}, {"formula": "Mn3Ni2Si", "space_group": "Fd-3m", "share_of_atoms": 0.079, "formation_energy_eV_per_atom": -0.409, "structure_is_from": "the Materials Project"}], "energy_above_that_mixture_meV_per_atom": 74}, "structure": {"cell": {"a": 5.663}, "sites": [["Ni", "8c", 0.25, 0.25, 0.25], ["Mn", "4a", 0, 0, 0], ["Si", "4b", 0.5, 0.5, 0.5]], "relaxed_in": "r²SCAN", "before_relaxation": {"source": "a calculated one from the Open Quantum Materials Database", "space_group": "Fm-3m", "cell": {"a": 5.673}, "sites": [["Ni", "8c", 0.25, 0.25, 0.25], ["Mn", "4a", 0, 0, 0], ["Si", "4b", 0.5, 0.5, 0.5]]}}, "notes_on_the_results": {"notes": ["The formation energy is relative to ferromagnetic fcc Ni, antiferromagnetic δ-Mn (lower in r²SCAN than its usual form) and diamond Si."]}, "run_times": {"relaxation_and_ground_state": ["The learned potential PET-OMat, first guess at the structure, which DFT may not use (4 atoms): 7 s on 4 vCPUs (Intel Xeon).", "r²SCAN single point, 6 runs (spin-polarised): from 5 s (4 atoms, 6×6×6 k-mesh) to 25 s (16 atoms, 256 k-points, light settings) on 4 vCPUs (AMD EPYC), summing to 63 s.", "r²SCAN single point, 2 runs (spin-polarised): 8 s (16 atoms, 256 k-points, light settings) and 8 s (8 atoms, 1,323 k-points) on 16 vCPUs (AMD EPYC).", "r²SCAN relaxation (4 atoms, 1,024 k-points, spin-polarised, 5 steps): 10 s on 4 vCPUs (AMD EPYC).", "r²SCAN relaxation, 3 runs (spin-polarised): from 9 s (4 atoms, 17×17×17 k-mesh, 4 steps) to 13 s (8 atoms, 392 k-points, 7 steps) on 16 vCPUs (AMD EPYC), summing to 33 s.", "r²SCAN single point with band energies (4 atoms, 17×17×17 k-mesh, bands at 145 k-points, spin-polarised): 18 s on 4 vCPUs (AMD EPYC).", "Together these used 20 vCPU-minutes."]}}